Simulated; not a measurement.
{"formula": "C3H6KNO5", "space_group": "P2_1/c", "property": "band gap", "method": {"name": "HSE06, without phonons or spin–orbit coupling, but for the values that name the coupling", "program": "dft"}, "structure": {"cell": {"a": 7.407, "b": 12.794, "c": 6.757, "beta": 105.12}, "sites": [["K", "4e", 0.0015, 0.1395, 0.1], ["C", "4e", 0.2983, 0.6715, 0.8908], ["C", "4e", 0.3573, 0.142, 0.5783], ["C", "4e", 0.4959, 0.6851, 0.021], ["O", "4e", 0.0296, 0.5654, 0.8183], ["O", "4e", 0.1936, 0.1769, 0.516], ["O", "4e", 0.2277, 0.7325, 0.7498], ["O", "4e", 0.2742, 0.0132, 0.0443], ["O", "4e", 0.4043, 0.07, 0.7101], ["N", "4e", 0.2066, 0.5894, 0.9381], ["H", "4e", 0.0584, 0.107, 0.6212], ["H", "4e", 0.2635, 0.5379, 0.0524], ["H", "4e", 0.3161, 0.0352, 0.9253], ["H", "4e", 0.3823, 0.5197, 0.638], ["H", "4e", 0.4794, 0.2317, 0.9487], ["H", "4e", 0.4826, 0.1456, 0.3309]], "relaxed_in": "r²SCAN+rVV10", "starting_structure": "a measured one from the Crystallography Open Database"}, "values": {"band_gap_eV": 6.19, "gap_type": "direct", "valence_top_at": "Γ", "conduction_bottom_at": "Γ", "least_direct_gap_eV": 6.19, "band_gap_with_spin_orbit_eV": 6.19}, "ground_state": {"method": "r²SCAN+rVV10", "program": "dft", "energy_above_hull_meV_per_atom": 193, "band_gap_eV": 4.97, "magnetic_order": "none"}, "notes_on_the_results": {"notes": ["Spin–orbit coupling doesn't change the gap in r²SCAN on this structure, and so is taken not to change HSE06's."], "on_the_method": {"known_error": "In our tests on 19 crystals other than halides to which it gave over 6 eV, HSE06 missed the measured gap, mostly an edge of absorption, by 0.65 eV on average, and was usually too narrow."}}, "run_times": {"this_property": ["HSE06 single point with band energies (64 atoms, 12 k-points, bands at 7 k-points): 30 s on 32 vCPUs (AMD EPYC).", "r²SCAN single point, 2 runs (64 atoms): 9 s (20 k-points) and 24 s (60 k-points) on 16 vCPUs (AMD EPYC).", "r²SCAN single point with band energies, 3 runs (64 atoms, 20 k-points): from 13 s (bands at 17 k-points) to 42 s (bands at 74 k-points) on 16 vCPUs (AMD EPYC), summing to 72 s.", "r²SCAN+SOC single point with band energies (64 atoms, 20 k-points, with a search for the band edges over many further k-points): 28 s on 16 vCPUs (AMD EPYC).", "Together these used 51 vCPU-minutes.", "Of these, the runs added for a study of the band edges with spin–orbit coupling (methods run: r²SCAN, r²SCAN+SOC) used 35 vCPU-minutes.", "A calculation may also rest on runs that weren't added for it."]}}